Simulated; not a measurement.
{"material": "amorphous SiO₂/largely crystalline HfO₂ with an oxide layer of 75% Sc and 25% Ge", "family": "dipole layers between amorphous silica and largely crystalline hafnia", "design": {"dopant": "Ge", "codopant": "Sc", "share": 75}, "added_cations_1e14_per_cm2": {"Ge": 1.81, "Sc": 5.44}, "method": "Learned potentials made this structure. NEP89 quenched the two films, and PET-MAD relaxed them, and then, with every mass set to 25 u, melted the middle of the stack at 5000 K, held it at 3200 K for 4.5 ps, cooled it to 1400 K in 9 ps and then to 100 K, and relaxed it. r²SCAN at 500 eV (PAW, Γ point, dipole correction) then relaxed it for up to 12 steps, towards 0.12 eV/Å. Atoms tagged 0 stayed where the potentials put them, and those tagged 2 moved as one body. The undoped stacks' and crystalline oxides' values were calculated beforehand in the DFT code, with the same PAW files. A threshold shift is the vacuum step of a blank, which is the same stack with a layer of HfO₂, less this stack's.", "check_against_measurements": "This method missed its check: for six elements, differences between mean shifts were 0.32 V off, where 0.25 was allowed and predicting no change gives 0.44. That supports a large change's direction, and not its size. The other quantities are unchecked. No measured shift was compared for Ge. Measured with Sc alone, in other stacks: −0.05 V for a whole film of its oxide, with fixed charge taken out (Adachi et al., ECS Transactions 11(4), 157, 2007).", "limits": "There is no silicon channel, gate metal or fixed charge, and the layer was put at the interface by hand. The potentials have no explicit long-range electrostatics. PET-MAD's energies favour large dipoles more than r²SCAN's do, so it probably exaggerates differences between layers. The slab's free faces can set its gap. The melt's height is fixed by an assumed volume for each oxide, which the added thickness mostly repeats.", "note": "This is one small glass. Its step scatters from glass to glass by 0.6 to 1.2 V, depending on the layer, so only the mean of many is a prediction. A state's shares are as the DFT code divides it among the atoms, and another division would give other shares.", "zero_of_the_shifts": "The blank only adds HfO₂ to HfO₂, which should shift nothing, yet its vacuum step lies 0.26 ± 0.05 V from that of the stack with no layer, for an unknown cause. So the zero of these shifts is unsure by about that much, and those from the blank were mostly more negative than the measured ones. This layer's mean shift is negative from the blank and positive from the stack with no layer, so the calculation doesn't show which way it moves a threshold.", "threshold_shift_of_all_cells_V": {"mean": -0.05, "standard_error": 0.074, "cells": 128, "mean_from_the_stack_with_no_layer": 0.215}, "r2SCAN": {"vacuum_step_hafnia_less_silica_eV": -2.566, "slab_gap_eV": 3.623, "highest_filled_state_shares": {"O": 0.94, "Si": 0.03, "Hf": 0.0, "Sc": 0.02, "Ge": 0.0}, "lowest_empty_state_shares": {"O": 0.42, "Si": 0.0, "Hf": 0.56, "Sc": 0.01, "Ge": 0.02}, "threshold_shift_V": 1.104, "largest_force_left_eV_per_angstrom": 0.084, "dopants": {"Ge": {"effective_coordination_number": 3.99, "oxygen_bond_angstrom": 1.771, "share_of_its_oxygens_on_Si": 0.25, "share_of_its_oxygens_on_Hf": 0.5}, "Sc": {"effective_coordination_number": 4.22, "oxygen_bond_angstrom": 2.047, "share_of_its_oxygens_on_Si": 0.56, "share_of_its_oxygens_on_Hf": 0.52}}, "Si_O_Si_bridges": 39, "oxygens_on_one_Si": 18, "O_O_bonds": 0}, "structure_from_the_learned_potentials": {"cell_angstrom": [10.5, 10.5, 29.0], "elements": "O Si O O O O O O O O O O O Si Si Si O O Si Si O O O O Si Si O Si Si O Si O Si O O O O Si O Si Si O O O Si O O O O O Si O O O O O O O Si O Si O Si O O Si Si Si Si O O O Hf O O Hf Hf O O O O O O O O O O O O Hf O O O Hf O Hf O O O O O O Hf O Hf O O Hf Hf Hf O O Hf O O O Hf Hf O O O O Hf O Hf Hf O Hf O Hf O Hf O O Hf Hf O O O Hf O O O Hf Sc O O Ge Ge O Sc Sc Sc O O Sc O O O O O O O Sc O", "tags": "011001110001000011001101111100011001001110000010100101100001111000110011111211222221112122211112112122211122112122221122112121221122211222111212111111111111111111111", "positions_angstrom": [[9.02, 7.674, 6.141], [0.346, 6.396, 17.446], [5.264, 8.593, 12.319], [6.569, 7.898, 8.751], [5.704, 0.952, 7.793], [3.265, 7.675, 10.735], [6.041, 4.12, 12.111], [2.78, 1.498, 10.051], [7.184, 9.766, 6.203], [5.627, 4.313, 5.575], [6.888, 3.154, 7.46], [0.862, 3.646, 12.045], [9.786, 10.264, 6.101], [10.114, 6.482, 6.479], [3.222, 9.884, 6.421], [6.782, 3.162, 5.831], [1.639, 9.914, 14.978], [3.17, 6.614, 16.226], [4.653, 4.762, 6.841], [9.652, 3.538, 6.116], [5.588, 6.018, 10.372], [0.722, 6.828, 10.748], [3.261, 10.345, 7.973], [5.88, 2.398, 9.834], [5.786, 5.677, 11.915], [2.19, 6.621, 10.072], [1.544, 9.751, 10.01], [2.354, 4.175, 12.063], [9.175, 4.836, 8.738], [6.327, 1.685, 5.341], [5.993, 0.391, 6.269], [6.846, 10.288, 9.928], [1.806, 9.621, 13.389], [0.166, 2.249, 5.974], [3.303, 5.57, 6.416], [2.609, 4.719, 13.634], [5.41, 5.811, 7.807], [2.508, 6.942, 6.833], [4.874, 0.74, 11.48], [6.268, 1.058, 10.713], [7.662, 8.945, 9.45], [2.224, 7.022, 8.426], [3.272, 8.268, 6.341], [9.987, 6.098, 8.071], [8.67, 9.215, 6.632], [1.891, 0.118, 5.8], [8.577, 8.434, 10.648], [4.352, 3.371, 7.677], [7.625, 8.844, 13.787], [10.084, 5.055, 5.669], [0.534, 0.724, 6.503], [9.625, 4.403, 10.188], [1.067, 7.062, 6.122], [2.616, 0.364, 12.657], [7.402, 1.594, 11.755], [8.748, 9.251, 8.253], [8.274, 3.358, 5.26], [9.363, 3.619, 7.699], [5.638, 2.512, 8.266], [3.385, 2.846, 12.198], [7.847, 9.086, 15.409], [6.974, 6.561, 12.598], [3.884, 7.715, 12.221], [4.597, 10.316, 5.701], [0.81, 0.624, 8.133], [6.348, 6.304, 9.006], [3.364, 1.3, 11.559], [6.388, 7.936, 13.329], [2.168, 0.381, 9.023], [7.698, 5.417, 9.002], [10.364, 2.557, 15.948], [2.641, 5.124, 10.734], [2.238, 4.757, 19.651], [4.079, 2.018, 16.193], [5.087, 4.561, 15.12], [2.032, 0.877, 23.308], [2.051, 10.09, 19.433], [10.469, 5.54, 13.976], [3.781, 7.276, 23.739], [3.781, 10.083, 23.68], [7.28, 10.085, 23.688], [7.283, 2.026, 23.738], [3.782, 4.833, 23.685], [9.012, 3.859, 18.027], [5.579, 6.065, 17.72], [3.858, 3.675, 20.16], [9.022, 4.88, 21.732], [0.284, 9.373, 20.096], [9.03, 7.601, 21.924], [9.031, 0.879, 23.31], [5.53, 10.128, 21.726], [4.39, 6.194, 12.574], [3.83, 6.13, 19.568], [5.452, 9.95, 19.553], [0.335, 3.959, 19.943], [2.032, 6.128, 23.312], [7.295, 3.685, 20.055], [9.319, 1.561, 18.87], [9.02, 10.128, 21.726], [7.89, 5.083, 15.735], [7.279, 4.836, 23.693], [5.53, 4.88, 21.731], [5.533, 0.878, 23.312], [9.312, 9.76, 15.517], [5.533, 4.975, 19.522], [6.908, 0.765, 19.132], [3.781, 2.024, 23.738], [0.282, 3.464, 22.212], [7.493, 2.478, 18.295], [9.494, 4.229, 15.151], [2.029, 4.875, 21.73], [7.252, 6.175, 19.654], [3.783, 8.713, 22.209], [2.032, 2.349, 21.92], [5.532, 7.601, 21.926], [2.029, 10.124, 21.725], [3.663, 7.394, 17.942], [8.909, 5.024, 19.638], [0.279, 10.083, 23.678], [0.282, 7.276, 23.738], [5.573, 7.47, 14.632], [3.862, 0.877, 18.912], [0.282, 8.713, 22.208], [5.392, 8.604, 18.129], [7.282, 3.469, 22.215], [8.921, 10.232, 19.591], [7.283, 7.277, 23.74], [3.782, 3.464, 22.212], [1.03, 0.672, 17.921], [6.171, 6.014, 15.817], [0.283, 2.024, 23.737], [9.03, 6.13, 23.315], [5.534, 2.351, 21.926], [1.59, 6.327, 18.515], [0.471, 9.586, 16.523], [5.533, 6.129, 23.316], [9.032, 2.352, 21.924], [0.28, 4.834, 23.683], [3.68, 8.992, 20.104], [0.264, 2.621, 17.807], [0.505, 7.548, 16.314], [2.031, 7.598, 21.922], [5.823, 2.206, 13.892], [7.281, 8.718, 22.212], [0.054, 8.757, 10.837], [9.08, 9.14, 18.032], [7.647, 7.683, 16.265], [7.067, 2.91, 12.844], [3.899, 2.369, 17.928], [0.488, 5.048, 16.533], [5.995, 1.28, 15.636], [9.96, 4.932, 11.98], [7.547, 7.727, 18.267], [7.279, 8.938, 20.067], [7.413, 2.27, 16.396], [1.765, 6.224, 14.86], [5.43, 3.259, 18.236], [6.649, 10.038, 15.895], [8.585, 3.654, 13.306], [2.332, 3.254, 18.112], [2.236, 8.894, 17.878], [9.505, 6.506, 18.37], [0.436, 9.276, 12.675], [4.025, 3.289, 14.369], [2.742, 8.185, 13.317]]}, "structure_after_r2SCAN": {"cell_angstrom": [10.5, 10.5, 29.0], "elements": "O Si O O O O O O O O O O O Si Si Si O O Si Si O O O O Si Si O Si Si O Si O Si O O O O Si O Si Si O O O Si O O O O O Si O O O O O O O Si O Si O Si O O Si Si Si Si O O O Hf O O Hf Hf O O O O O O O O O O O O Hf O O O Hf O Hf O O O O O O Hf O Hf O O Hf Hf Hf O O Hf O O O Hf Hf O O O O Hf O Hf Hf O Hf O Hf O Hf O O Hf Hf O O O Hf O O O Hf Sc O O Ge Ge O Sc Sc Sc O O Sc O O O O O O O Sc O", "tags": "011001110001000011001101111100011001001110000010100101100001111000110011111211222221112122211112112122211122112122221122112121221122211222111212111111111111111111111", "positions_angstrom": [[9.02, 7.674, 6.141], [0.746, 6.808, 17.245], [5.483, 8.727, 12.111], [6.569, 7.898, 8.751], [5.704, 0.952, 7.793], [3.37, 7.764, 10.69], [6.12, 4.248, 12.279], [2.874, 1.525, 9.965], [7.184, 9.766, 6.203], [5.627, 4.313, 5.575], [6.888, 3.154, 7.46], [1.012, 3.793, 12.037], [9.786, 10.264, 6.101], [10.114, 6.482, 6.479], [3.222, 9.884, 6.421], [6.782, 3.162, 5.831], [1.964, 10.215, 14.843], [3.52, 6.965, 16.045], [4.653, 4.762, 6.841], [9.652, 3.538, 6.116], [5.638, 6.008, 10.394], [0.825, 6.876, 10.788], [3.261, 10.345, 7.973], [5.945, 2.466, 9.823], [5.93, 5.802, 11.941], [2.289, 6.694, 10.063], [1.554, 9.772, 10.03], [2.518, 4.26, 12.031], [9.175, 4.836, 8.738], [6.327, 1.685, 5.341], [5.993, 0.391, 6.269], [6.946, 10.343, 9.929], [1.987, 9.755, 13.293], [0.166, 2.249, 5.974], [3.303, 5.57, 6.416], [2.867, 4.828, 13.568], [5.41, 5.811, 7.807], [2.508, 6.942, 6.833], [5.027, 0.848, 11.483], [6.41, 1.146, 10.689], [7.675, 8.948, 9.446], [2.224, 7.022, 8.426], [3.272, 8.268, 6.341], [9.987, 6.098, 8.071], [8.67, 9.215, 6.632], [1.891, 0.118, 5.8], [8.597, 8.426, 10.644], [4.352, 3.371, 7.677], [7.954, 9.06, 13.503], [10.084, 5.055, 5.669], [0.534, 0.724, 6.503], [9.654, 4.439, 10.192], [1.067, 7.062, 6.122], [2.719, 0.446, 12.468], [7.599, 1.756, 11.636], [8.748, 9.251, 8.253], [8.274, 3.358, 5.26], [9.363, 3.619, 7.699], [5.638, 2.512, 8.266], [3.543, 2.941, 12.087], [8.242, 9.392, 15.102], [7.162, 6.698, 12.526], [4.081, 7.874, 12.13], [4.597, 10.316, 5.701], [0.81, 0.624, 8.133], [6.348, 6.304, 9.006], [3.512, 1.405, 11.454], [6.663, 8.177, 13.126], [2.168, 0.381, 9.023], [7.698, 5.417, 9.002], [10.736, 2.907, 15.824], [2.786, 5.223, 10.708], [2.652, 5.283, 19.483], [4.452, 2.408, 16.068], [5.44, 4.896, 15.009], [2.459, 1.498, 23.137], [2.477, 10.585, 19.216], [10.773, 5.822, 13.836], [4.208, 7.897, 23.569], [4.208, 10.704, 23.51], [7.706, 10.706, 23.517], [7.71, 2.647, 23.568], [4.208, 5.454, 23.515], [9.434, 4.343, 17.858], [5.952, 6.536, 17.523], [4.287, 4.23, 19.997], [9.448, 5.501, 21.561], [0.7, 9.889, 19.929], [9.457, 8.222, 21.754], [9.457, 1.5, 23.14], [5.957, 10.749, 21.556], [4.57, 6.391, 12.606], [4.234, 6.657, 19.372], [5.865, 10.441, 19.367], [0.744, 4.52, 19.805], [2.458, 6.748, 23.142], [7.7, 4.226, 19.883], [9.716, 2.077, 18.758], [9.447, 10.749, 21.556], [8.246, 5.44, 15.608], [7.706, 5.456, 23.523], [5.957, 5.5, 21.56], [5.959, 1.499, 23.141], [9.692, 10.084, 15.227], [5.944, 5.51, 19.333], [7.289, 1.219, 18.773], [4.208, 2.645, 23.567], [0.709, 4.085, 22.042], [7.901, 2.99, 18.114], [9.8, 4.526, 14.994], [2.456, 5.496, 21.559], [7.661, 6.706, 19.429], [4.21, 9.334, 22.039], [2.459, 2.97, 21.75], [5.958, 8.222, 21.756], [2.456, 10.745, 21.554], [4.044, 7.836, 17.693], [9.324, 5.535, 19.453], [0.706, 10.704, 23.507], [0.709, 7.897, 23.567], [5.896, 7.847, 14.5], [4.273, 1.379, 18.755], [0.709, 9.334, 22.038], [5.8, 9.09, 17.952], [7.708, 4.09, 22.044], [9.356, 10.724, 19.392], [7.71, 7.898, 23.57], [4.209, 4.085, 22.041], [1.415, 1.136, 17.759], [6.533, 6.368, 15.633], [0.71, 2.645, 23.566], [9.457, 6.751, 23.145], [5.96, 2.972, 21.756], [2.004, 6.796, 18.304], [0.772, 9.977, 16.373], [5.959, 6.75, 23.146], [9.458, 2.973, 21.754], [0.707, 5.455, 23.513], [4.102, 9.541, 19.954], [0.68, 3.094, 17.646], [0.885, 7.948, 16.117], [2.458, 8.219, 21.752], [6.191, 2.338, 13.869], [7.708, 9.339, 22.042], [0.079, 8.812, 10.879], [9.511, 9.638, 17.816], [8.071, 8.044, 16.051], [7.355, 3.06, 12.76], [4.302, 2.867, 17.764], [0.865, 5.418, 16.391], [6.376, 1.58, 15.653], [10.217, 5.2, 11.84], [7.924, 8.23, 18.032], [7.711, 9.485, 19.893], [7.842, 2.664, 16.237], [2.113, 6.48, 14.677], [5.834, 3.759, 18.064], [7.063, 10.348, 15.608], [8.823, 3.884, 13.216], [2.745, 3.743, 17.976], [2.638, 9.35, 17.704], [9.935, 6.986, 18.197], [0.591, 9.286, 12.701], [4.48, 3.576, 14.183], [2.964, 8.344, 13.257]]}, "run_times": ["melt and quench of 2 cells with the learned potential PET-MAD, 64 runs (165 atoms): 1,991 to 5,880 s each on 4 vCPUs (AMD EPYC, Intel Xeon).", "r²SCAN relaxation, 128 runs (165 atoms): 129 to 1,307 s each on 16 vCPUs (AMD EPYC, Intel Xeon).", "HSE06 single point, 4 runs (165 atoms): 437 to 1,139 s each on 16 vCPUs (AMD EPYC, Intel Xeon)."]}